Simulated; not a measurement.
{"formula": "Sr2SiSe2S2", "space_group": "P2_1/m", "property": "Seebeck coefficient against doping and temperature", "of": {"carriers": "electrons"}, "method": {"name": "Boltzmann equation at a constant relaxation time, on r²SCAN's bands with spin–orbit coupling and without rVV10", "program": "The DFT code and BoltzTraP2 26.3.1", "known_error": "In our only tests with gaps over 1 eV in r²SCAN, on three oxides and TiCoSb, whose gaps reach 2.2 eV, it fell short of all 14 measured coefficients, typically by a third."}, "notes": ["BoltzTraP2 interpolated the bands from 348 k-points that symmetry leaves distinct, and misses further points near the edges by about 1 meV.", "Each mass is that of one parabolic band with as many electrons and the same conductivity or Seebeck coefficient.", "The values without an axis are for grains of all orientations side by side. In so low a symmetry the axes are the conductivity's principal ones, which are found anew at each doping and temperature.", "While one sign of carrier conducts, the coefficient depends on how the relaxation time changes with energy, and not on its length. The second set of values has scattering in proportion to the density of states, which in doped crystals missed measurements by more, nearly always falling short, and sometimes had the wrong sign.", "Doping only moves the Fermi level in the static crystal's bands, which is crude at 10²¹ per cm³. Phonon drag and polarons are left out, and whether the crystal can be so doped or so heated isn't calculated.", "The remaining notes are on the crystal's structure and ground state.", "The gap in r²SCAN+rVV10 is typically 20 to 30% too narrow, by our tests."], "values": {"net_doping_per_cm3": [1e+18, 1e+19, 1e+20, 1e+21], "seebeck_coefficient_microvolt_per_K": {"300 K": [-474, -280, -115, -36], "600 K": [-575, -378, -194, -71], "900 K": [-638, -440, -250, -101]}, "seebeck_coefficient_with_scattering_by_density_of_states_microvolt_per_K": {"300 K": [-418, -226, -74, -5], "600 K": [-512, -315, -136, -21], "900 K": [-567, -369, -181, -40]}, "seebeck_coefficient_by_axis_microvolt_per_K": {"best conducting": {"300 K": [-478, -283, -118, -36], "600 K": [-579, -382, -197, -70], "900 K": [-640, -443, -252, -100]}, "second": {"300 K": [-472, -278, -112, -32], "600 K": [-570, -373, -189, -70], "900 K": [-632, -434, -244, -101]}, "third": {"300 K": [-461, -267, -102, -51], "600 K": [-559, -363, -181, -86], "900 K": [-630, -433, -246, -115]}}, "conductivity_over_relaxation_time_1e18_per_ohm_m_s": {"300 K": [0.042, 0.42, 4.1, 36], "600 K": [0.041, 0.41, 4.0, 35], "900 K": [0.039, 0.39, 3.8, 33]}, "conductivity_over_relaxation_time_by_axis_1e18_per_ohm_m_s": {"best conducting": {"300 K": [0.086, 0.86, 8.6, 79], "600 K": [0.085, 0.85, 8.5, 76], "900 K": [0.083, 0.83, 8.2, 72]}, "second": {"300 K": [0.025, 0.24, 2.3, 18], "600 K": [0.023, 0.23, 2.2, 18], "900 K": [0.021, 0.21, 2.1, 17]}, "third": {"300 K": [0.016, 0.16, 1.4, 10], "600 K": [0.014, 0.14, 1.3, 11], "900 K": [0.012, 0.12, 1.2, 11]}}, "fermi_level_above_the_conduction_band_bottom_eV": {"300 K": [-0.08, -0.01, 0.08, 0.34], "600 K": [-0.21, -0.09, 0.05, 0.33], "900 K": [-0.37, -0.19, 0.01, 0.31]}, "conductivity_mass_in_electron_masses": {"300 K": [0.67, 0.67, 0.69, 0.79], "600 K": [0.69, 0.69, 0.71, 0.81], "900 K": [0.73, 0.73, 0.74, 0.84]}, "seebeck_mass_in_electron_masses": {"300 K": [0.86, 0.87, 0.92, 1.2], "600 K": [0.94, 0.95, 0.98, 1.2], "900 K": [1.0, 1.0, 1.0, 1.2]}, "highest_power_factor_over_relaxation_time_1e10_W_per_m_K2_s": {"300 K": 5.4, "600 K": 18, "900 K": 35}, "doping_at_that_power_factor_per_cm3": {"300 K": 1e+20, "600 K": 5e+20, "900 K": 7e+20}, "seebeck_coefficient_at_that_power_factor_microvolt_per_K": {"300 K": -111, "600 K": -96, "900 K": -117}, "with_a_coefficient_of_at_least_100_microvolt_per_K": {"highest_power_factor_over_relaxation_time_1e10_W_per_m_K2_s": {"600 K": 18}, "doping_at_that_power_factor_per_cm3": {"600 K": 5e+20}, "seebeck_coefficient_at_that_power_factor_microvolt_per_K": {"600 K": -101}}, "gap_of_these_bands_eV": 2.72}, "structure": {"cell": {"a": 6.773, "b": 6.647, "c": 8.355, "beta": 108.03}, "sites": [["Sr", "2e", 0.219, 0.25, 0.0514], ["Sr", "2e", 0.2517, 0.25, 0.5631], ["Si", "2e", 0.7838, 0.25, 0.2013], ["Se", "2e", 0.591, 0.25, 0.3802], ["Se", "2e", 0.6127, 0.25, 0.9221], ["S", "4f", 0.0112, 0.5011, 0.7425]], "relaxed_in": "r²SCAN+rVV10", "starting_structure": "a guess, made by putting other elements into another crystal's structure, and relaxing or resizing it with learned potentials"}, "ground_state": {"method": "r²SCAN+rVV10", "program": "dft", "energy_above_hull_meV_per_atom": 0, "magnetic_order": "none"}, "notes_on_the_results": {"notes": ["The bands have a gap of 2.72 eV, against a gap of 2.74 eV without spin–orbit coupling.", "Within 0.3 eV of their bottom, the conduction bands have minima at the zone-boundary point k = (0.5, 0, 0) (one valley). Here k is in the reciprocal axes of the conventional cell. Valleys with a barrier of under 15 meV between them count as one.", "The highest power factor is sought among the dopings of 10¹⁷ to 10²¹ per cm³ that give the coefficient the carriers' own sign, and leave the Fermi level within 0.5 eV of the gap. At 600 K its coefficient is under 100 μV/K in size, so the carriers' own conduction of heat would leave a poor thermoelectric."]}, "run_times": {"this_property": ["r²SCAN single point (14 atoms, 24 k-points): 11 s on 4 vCPUs (AMD EPYC).", "r²SCAN single point (14 atoms, 120 k-points): 9 s on 16 vCPUs (AMD EPYC).", "r²SCAN single point with band energies (14 atoms, 24 k-points, bands at 76 k-points): 13 s on 16 vCPUs (AMD EPYC).", "r²SCAN single point with band energies (14 atoms, 24 k-points, bands at 23 k-points): 16 s on 4 vCPUs (AMD EPYC).", "r²SCAN+SOC single point with band energies, 3 runs (14 atoms, 24 k-points): from 22 s (bands at 39 k-points) to 93 s (bands at 184 k-points) on 16 vCPUs (AMD EPYC), summing to 3.4 min.", "BoltzTraP2, band interpolation and Boltzmann transport (14 atoms, 12 bands, 348 irreducible k-points): 4 s on 4 vCPUs (AMD EPYC).", "BoltzTraP2, band interpolation and search for valleys (14 atoms, 12 bands, 348 irreducible k-points): 3 s on 4 vCPUs (AMD EPYC).", "Together these used 62 vCPU-minutes."]}}